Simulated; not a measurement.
{"formula": "CsCl", "space_group": "Pm-3m", "property": "the gap in a hybrid whose exact exchange follows the crystal's screening at every distance", "method": {"name": "a range-separated dielectric-dependent hybrid, starting from the crystal as relaxed in r²SCAN+rVV10", "program": "dft", "run_in": "DD-RSH-CAM with spin–orbit coupling", "in_general": "DD-RSH-CAM (Chen et al., 2018, Phys. Rev. Materials 2, 073803) has full exact exchange at short range, and at long range a share 1/ε∞, by r²SCAN. Elements beyond Ni bring spin–orbit coupling, except beside some lanthanides. Zero-point motion is omitted. On 37 semiconductors without O or Cu, at measured cells, its mean error was 0.16 eV, and plain HSE06's 0.22. Many oxides' gaps are 0.5 to 1 eV too wide. The DFT code gives the permittivity, the screening and the levels. Our own scripts fit the range, and find the band edges, taking levels between the k-mesh's points from a like hybrid of shorter range."}, "notes": ["The share at long range is the inverse of the electronic permittivity, which by perturbation theory in r²SCAN is 2.77."], "values": {"band_gap_by_DD-RSH-CAM_in_eV": 8.56, "excess_of_the_least_direct_gap_over_the_band_gap_by_DD-RSH-CAM_in_eV": 0, "electronic_permittivity_by_r²SCAN": 2.77, "inverse_range_of_the_screening_in_Å⁻¹": 1.27}, "structure": {"cell": {"a": 4.085}, "sites": [["Cs", "1a", 0, 0, 0], ["Cl", "1b", 0.5, 0.5, 0.5]], "relaxed_in": "r²SCAN+rVV10", "starting_structure": "a measured one from the Crystallography Open Database"}, "notes_on_the_results": {"notes": ["The DFT code calculated the crystal as relaxed in r²SCAN+rVV10, with no atom moved, and made its orbitals self-consistent in the dielectric-dependent hybrid DD-RSH-CAM. Here its share of exact exchange falls from 100% at short range to 36.1% at long range, and the rest is PBE's. The share is half way down when two electrons are 0.38 Å apart.", "The inverse range, μ = 1.27 Å⁻¹, is fitted to the screening, as calculated at 256 wavevectors in the random-phase approximation on r²SCAN's bands.", "Band gap in DD-RSH-CAM, with spin–orbit coupling: 8.56 eV, direct, at Γ. Without the coupling the band gap is 8.64 eV."]}, "run_times": {"this_calculation": ["r²SCAN DFPT permittivity and Born charges with their ground state (2 atoms, 128 k-points, 128-point k-mesh for the field's response in a reduced basis): 45 s on 4 vCPUs (Intel Xeon).", "RPA@r²SCAN dielectric matrix at one q-point with its ground state (2 atoms, 2×2×2 k-mesh, 612 empty bands, 150 eV screening cutoff): 4 s on 4 vCPUs (Intel Xeon).", "DD-RSH-CAM single point (2 atoms, 5×5×5 k-mesh): 11 s on 16 vCPUs (Intel Xeon).", "DD-RSH-CAM's screened stand-in single point with band energies (2 atoms, 5×5×5 k-mesh, bands at 4 k-points): 8 s on 16 vCPUs (AMD EPYC).", "r²SCAN+SOC single point with band energies (2 atoms, 5×5×5 k-mesh, with a search for the band edges over many further k-points): 6 s on 4 vCPUs (Intel Xeon).", "DD-RSH-CAM+SOC single point (2 atoms, 5×5×5 k-mesh): 36 s on 16 vCPUs (Intel Xeon).", "Together these used 18 vCPU-minutes."]}}